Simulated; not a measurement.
{"formula": "BaY2Zn3", "space_group": "P4/mmm", "property": "orbital make-up of the electronic states", "method": {"name": "r²SCAN, with Löwdin's projections of the states", "program": "our DFT code", "known_error": "In our tests on 61 crystals, our DFT code and VASP agreed within 0.05 eV on a centre and 1 point on a share nine times in ten, but another choice of orbitals often changes a share by 10 to 60% of itself, and typically moves a centre by 0.1 eV, or by 0.3 for an early metal's d and 0.7 for a metal's p."}, "notes": ["Our DFT code projects the states on free atoms' orbitals, made orthogonal by Löwdin's method, and our own script averages over energy, so counts and shares are approximate.", "A shell's centre is the mean energy of the middle 80% of its filled states, over all its element's atoms, and its marks are the means around their 10% and 90% points. Its count includes its share of the bonds, so a formally empty shell has one too.", "In our tests against measurement (in arXiv:1505.05245 and arXiv:2007.11150), r²SCAN put the d states of Zn and Cd 1.6 to 3.2 eV too high.", "Energies are from the Fermi level, and states are counted down to −17 eV. A shell may have gaps between its marks, so its centre is a mean and needn't be a level. Weight in a distant band can pull a mark far out, and the centre too.", "Densities of states are of both spins, and are converged to about 5%, except beside narrow peaks and in dips. Those at the Fermi level are averaged over about 0.1 eV, so beside a steep edge they take in its tail.", "The rest of the states lies in shells that aren't named, such as most elements' outer s, or in no orbital, as between the atoms. Most metals' empty p shells aren't projected on, so their neighbours' counts and shares take in part of that weight.", "The empty d shell of Ba is projected on for the shares, and not for the counts.", "The d shells of Ba and Y are wide enough to take in part of the neighbours' states, so their weight in the filled states and at the Fermi level can be too high.", "These states are calculated without spin–orbit coupling, which would split Ba 5p."], "caution": "The crystal's structure or ground state is in some doubt; see the notes after the results.", "values": {"filled_shells": {"Ba 5p": {"electrons_per_atom": 6.0, "centre_eV": -14.14, "lower_mark_eV": -14.7, "upper_mark_eV": -13.7}, "Y 4d": {"electrons_per_atom": 2.6, "centre_eV": -1.64, "lower_mark_eV": -4.6, "upper_mark_eV": -0.2}, "Zn 3d": {"electrons_per_atom": 10.0, "centre_eV": -7.19, "lower_mark_eV": -7.3, "upper_mark_eV": -7.0}}, "states_at_the_fermi_level_per_eV_per_atom": 0.75, "mean_states_per_eV_per_atom_in_ranges_from_the_fermi_level": {"−1.5 to 0 eV": 0.72, "−0.3 to 0 eV": 0.72, "0 to 0.3 eV": 0.75, "0 to 1.5 eV": 0.69}, "shares_at_the_fermi_level_percent": {"Y 4d": 54, "Ba 5d": 15, "Zn 3d": 1, "the rest": 30}, "states_at_the_fermi_level_per_eV_per_atom_of_its_element": {"Ba 5d": 0.66, "Y 4d": 1.21, "Zn 3d": 0.013}}, "structure": {"cell": {"a": 3.701, "c": 11.236}, "sites": [["Ba", "1a", 0, 0, 0], ["Y", "2g", 0, 0, 0.3463], ["Zn", "1d", 0.5, 0.5, 0.5], ["Zn", "2h", 0.5, 0.5, 0.2118]], "relaxed_in": "r²SCAN", "starting_structure": "a guess, made by putting other elements into a known structure and scaling its cell"}, "ground_state": {"method": "r²SCAN", "program": "our DFT code", "energy_above_hull_meV_per_atom": 68, "magnetic_order": "none"}, "notes_on_the_results": {"notes": ["Within 1.5 eV of the Fermi level the density of states, per eV and atom and averaged over about 0.1 eV, is highest (1.00) at the upper end of that range. Within 1.5 eV of the Fermi level it is lowest (0.45) at +0.70 eV.", "The remaining notes are on the crystal's structure and ground state.", "The crystal's relaxation moved far from the starting structure."]}, "run_times": {"this_property": ["Our DFT code, r²SCAN single point with density of states, 2 runs (6 atoms, 400 k-points, 1,944-point k-mesh for the density of states): 43 to 48 s each on 4 vCPUs (AMD EPYC).", "Of these, the runs added for the analysis of the shells (methods run: r²SCAN) used 3.2 vCPU-minutes.", "Of these, the runs added for the analysis of the Fermi level (methods run: r²SCAN) used 2.9 vCPU-minutes.", "A calculation may also rest on runs that weren't added for it."]}}